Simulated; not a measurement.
{"material": "amorphous Zr₀.₆Si₀.₄O₂ on GaN", "family": "amorphous insulators on GaN and silicon carbide", "design": {"channel": "GaN", "host": "Zr", "guest": "Si", "share": 0.4, "nitrogen": 0}, "what": "one cell of amorphous Zr₀.₆Si₀.₄O₂", "formula": "Zr21O70Si14", "method": "Quenched from the melt with the learned potential PET-MAD, which also gave the vibrations, and relaxed with its cell in r²SCAN (our DFT code). The gap with vibrations is from one snapshot, so its difference from the gap at rest is noisy. A gap is at Γ. It passes over one filled level for every 20 anions, and up to as many empty ones that are spread over fewer than ten atoms. The optical permittivity is from r²SCAN in VASP.", "check_against_measurements": {"summary": "Barriers for holes were compared with 18 photoemission values from three groups, mostly of simple oxides on GaN. A change of insulator within one group's values was 0.63 eV off, against 1.03 eV for predicting no change, but among the metal oxides alone it was hardly better than predicting no change. Barriers for electrons failed the same check (1.6 eV off, no better than no change), and oxynitrides, the interface's own dipole and the other properties are unchecked.", "properties": {"barrier for holes": {"bar": "missed, with an error in a change of 0.63 eV, where 0.5 was allowed and predicting no change gives 1.03", "least_change_taken_as_resolved": "0.65 eV"}}, "failed": {"barrier for electrons": "an error in a change of 1.63 eV, against a bar of 0.50 and 1.60 for predicting no change"}}, "caveats": ["The hybrid's gaps of these glasses can miss those of real films by about 2 eV either way. Silica's is 9.9 eV against a measured 8.9 (Afanas'ev and Stesmans, 2000), and MgO's barriers on GaN are 2.3 eV for holes and 0.1 for electrons, against a measured 1.2 and 2.8 (Supardan and colleagues, 2019)."], "caution": "Some of these results are doubtful; see the notes after them.", "quench_ps": 13.8, "partly_crystallised": false, "density_g_cm3": 4.023, "optical_permittivity_zz": 3.451, "gap_ev": {"r2scan": 4.553, "hse06": 5.67, "dielectric_dependent_pbe0": 6.829, "dielectric_dependent_pbe0_with_vibrations": 6.697}, "cations": {"Si": {"anions_around": 4.0, "median_bond_angstrom": 1.629}, "Zr": {"anions_around": 6.048, "median_bond_angstrom": 2.118}}, "largest_force_left_ev_angstrom": 0.024, "structure_from_learned_potential": {"lattice_angstrom": [[11.231, 0.0, 0.0], [0.0, 11.231, 0.0], [0.0, 0.0, 11.231]], "sites_fractional": [["O", 0.237, 0.5855, 0.1775], ["O", 0.9871, 0.6917, 0.9045], ["O", 0.3004, 0.8175, 0.4987], ["O", 0.2897, 0.0949, 0.1821], ["O", 0.4538, 0.022, 0.6182], ["O", 0.1322, 0.7989, 0.7001], ["O", 0.8963, 0.0745, 0.0542], ["Zr", 0.2235, 0.5233, 0.3506], ["Zr", 0.0292, 0.9018, 0.6072], ["O", 0.7026, 0.0078, 0.1679], ["Zr", 0.1403, 0.4384, 0.6514], ["O", 0.5296, 0.245, 0.1825], ["O", 0.1917, 0.129, 0.9241], ["Zr", 0.0847, 0.1651, 0.7576], ["Zr", 0.5566, 0.6641, 0.7969], ["O", 0.6959, 0.67, 0.1048], ["Si", 0.2282, 0.7151, 0.7657], ["O", 0.2266, 0.9065, 0.0452], ["O", 0.0878, 0.4871, 0.477], ["O", 0.4718, 0.0183, 0.3052], ["Si", 0.5947, 0.667, 0.2096], ["Si", 0.4491, 0.4104, 0.9254], ["Zr", 0.4524, 0.845, 0.5872], ["O", 0.5696, 0.3978, 0.0052], ["O", 0.0775, 0.2079, 0.1397], ["O", 0.5889, 0.8117, 0.2259], ["Zr", 0.3704, 0.247, 0.2598], ["O", 0.8773, 0.4658, 0.9619], ["O", 0.7167, 0.6408, 0.8439], ["O", 0.8069, 0.8514, 0.3454], ["Si", 0.3714, 0.9746, 0.2101], ["O", 0.8707, 0.8235, 0.6015], ["O", 0.2906, 0.3586, 0.6016], ["O", 0.9613, 0.3761, 0.2511], ["Zr", 0.5406, 0.5372, 0.4893], ["O", 0.2169, 0.5822, 0.7189], ["Si", 0.7774, 0.1015, 0.5721], ["O", 0.3717, 0.5515, 0.4382], ["O", 0.1944, 0.3423, 0.293], ["Si", 0.3628, 0.5304, 0.1381], ["O", 0.2815, 0.1681, 0.7288], ["O", 0.3948, 0.2753, 0.9038], ["O", 0.6851, 0.062, 0.4719], ["Zr", 0.761, 0.7455, 0.4937], ["Zr", 0.5804, 0.0239, 0.7635], ["Si", 0.035, 0.1524, 0.5066], ["Si", 0.3228, 0.1559, 0.8669], ["O", 0.5958, 0.8329, 0.4704], ["O", 0.3499, 0.4758, 0.0066], ["O", 0.7324, 0.5748, 0.5473], ["Zr", 0.9675, 0.7821, 0.2927], ["O", 0.1484, 0.6969, 0.349], ["Zr", 0.361, 0.8672, 0.9404], ["Zr", 0.8955, 0.3746, 0.8195], ["O", 0.6657, 0.0053, 0.921], ["O", 0.0451, 0.9043, 0.1835], ["O", 0.9051, 0.6525, 0.4142], ["O", 0.0347, 0.2645, 0.5966], ["O", 0.1275, 0.0666, 0.5776], ["O", 0.9576, 0.6915, 0.1387], ["O", 0.2859, 0.8784, 0.277], ["O", 0.0495, 0.183, 0.3694], ["Zr", 0.6446, 0.8646, 0.0478], ["Si", 0.784, 0.1221, 0.1286], ["O", 0.5174, 0.7717, 0.9457], ["O", 0.5159, 0.657, 0.6138], ["O", 0.5581, 0.2089, 0.7161], ["O", 0.7611, 0.2424, 0.5964], ["O", 0.946, 0.479, 0.6724], ["O", 0.8015, 0.3777, 0.4085], ["Si", 0.2112, 0.8229, 0.3876], ["Zr", 0.8957, 0.4964, 0.5019], ["O", 0.4708, 0.6249, 0.1491], ["O", 0.8042, 0.8404, 0.9729], ["O", 0.7534, 0.038, 0.7019], ["O", 0.6178, 0.6058, 0.3377], ["O", 0.911, 0.0742, 0.5218], ["O", 0.3603, 0.782, 0.7515], ["Zr", 0.6359, 0.9569, 0.338], ["O", 0.7188, 0.3948, 0.1891], ["O", 0.8163, 0.193, 0.2515], ["Zr", 0.8633, 0.0005, 0.885], ["O", 0.4084, 0.0363, 0.8719], ["Zr", 0.8373, 0.6386, 0.9802], ["O", 0.7208, 0.3832, 0.766], ["O", 0.5786, 0.8502, 0.7278], ["O", 0.0248, 0.9332, 0.95], ["O", 0.9883, 0.0057, 0.748], ["O", 0.3886, 0.4278, 0.2374], ["Zr", 0.1017, 0.0432, 0.0808], ["Si", 0.0692, 0.2785, 0.2611], ["Zr", 0.0794, 0.7767, 0.0233], ["Si", 0.6282, 0.3152, 0.1056], ["O", 0.4467, 0.9317, 0.0924], ["Si", 0.6533, 0.3097, 0.6665], ["O", 0.0822, 0.8856, 0.4249], ["O", 0.0891, 0.3446, 0.8006], ["O", 0.2288, 0.7281, 0.9124], ["O", 0.4791, 0.4987, 0.8175], ["O", 0.5576, 0.372, 0.5724], ["Si", 0.8218, 0.3376, 0.2738], ["O", 0.7131, 0.2154, 0.0438], ["Zr", 0.4042, 0.2266, 0.5976], ["O", 0.9183, 0.1924, 0.8421], ["O", 0.3962, 0.2173, 0.4253]]}, "structure_after_r2scan": {"lattice_angstrom": [[11.007, -0.07, -0.063], [-0.07, 11.152, 0.185], [-0.063, 0.185, 11.533]], "sites_fractional": [["O", 0.2375, 0.5771, 0.1838], ["O", 0.983, 0.6893, 0.9134], ["O", 0.301, 0.8159, 0.4986], ["O", 0.2876, 0.0948, 0.1748], ["O", 0.4504, 0.0223, 0.6206], ["O", 0.1276, 0.7964, 0.6985], ["O", 0.9008, 0.076, 0.0495], ["Zr", 0.2205, 0.5196, 0.3536], ["Zr", 0.0258, 0.9019, 0.6036], ["O", 0.7059, 0.0095, 0.1632], ["Zr", 0.1405, 0.4399, 0.6496], ["O", 0.5333, 0.2499, 0.1751], ["O", 0.191, 0.1274, 0.9231], ["Zr", 0.0841, 0.1618, 0.753], ["Zr", 0.5528, 0.6686, 0.7992], ["O", 0.6976, 0.6753, 0.1164], ["Si", 0.2253, 0.7148, 0.7683], ["O", 0.229, 0.9005, 0.052], ["O", 0.0845, 0.4853, 0.4768], ["O", 0.474, 0.0302, 0.2914], ["Si", 0.5944, 0.6711, 0.2173], ["Si", 0.4457, 0.4129, 0.9333], ["Zr", 0.4535, 0.8464, 0.5875], ["O", 0.5772, 0.4049, 0.9988], ["O", 0.0753, 0.2038, 0.1456], ["O", 0.5849, 0.8162, 0.2282], ["Zr", 0.379, 0.2403, 0.2633], ["O", 0.879, 0.461, 0.9592], ["O", 0.7117, 0.637, 0.8556], ["O", 0.8058, 0.8526, 0.3438], ["Si", 0.3718, 0.9744, 0.2027], ["O", 0.8654, 0.8202, 0.5939], ["O", 0.2861, 0.3566, 0.5908], ["O", 0.9694, 0.3795, 0.2476], ["Zr", 0.5349, 0.5395, 0.4943], ["O", 0.2149, 0.5812, 0.7242], ["Si", 0.7714, 0.1068, 0.5658], ["O", 0.3654, 0.5618, 0.4409], ["O", 0.2026, 0.3365, 0.2916], ["Si", 0.3665, 0.5223, 0.1508], ["O", 0.2812, 0.1713, 0.7324], ["O", 0.397, 0.2765, 0.9055], ["O", 0.6828, 0.0728, 0.4609], ["Zr", 0.7566, 0.741, 0.4874], ["Zr", 0.5798, 0.0219, 0.7651], ["Si", 0.0351, 0.156, 0.5071], ["Si", 0.324, 0.1575, 0.8674], ["O", 0.5937, 0.8406, 0.4684], ["O", 0.3508, 0.4598, 0.0274], ["O", 0.7291, 0.567, 0.5464], ["Zr", 0.9671, 0.7787, 0.2911], ["O", 0.1482, 0.6971, 0.3467], ["Zr", 0.3597, 0.8665, 0.9421], ["Zr", 0.8971, 0.374, 0.8202], ["O", 0.6713, 0.0053, 0.9173], ["O", 0.0437, 0.9034, 0.1818], ["O", 0.9007, 0.648, 0.4125], ["O", 0.0317, 0.2653, 0.5954], ["O", 0.1303, 0.0685, 0.5762], ["O", 0.9582, 0.6862, 0.1435], ["O", 0.2907, 0.8792, 0.2802], ["O", 0.0483, 0.1857, 0.3727], ["Zr", 0.6464, 0.8655, 0.0518], ["Si", 0.7899, 0.1251, 0.1229], ["O", 0.5186, 0.7759, 0.9459], ["O", 0.5182, 0.6574, 0.6165], ["O", 0.5553, 0.2067, 0.7167], ["O", 0.7579, 0.2486, 0.5927], ["O", 0.9454, 0.4762, 0.6693], ["O", 0.8034, 0.3726, 0.3988], ["Si", 0.212, 0.8228, 0.388], ["Zr", 0.8913, 0.4885, 0.501], ["O", 0.472, 0.6242, 0.1533], ["O", 0.8059, 0.8377, 0.9789], ["O", 0.746, 0.039, 0.6907], ["O", 0.6178, 0.6134, 0.346], ["O", 0.9086, 0.0764, 0.5232], ["O", 0.3602, 0.7821, 0.7529], ["Zr", 0.6394, 0.9625, 0.3337], ["O", 0.7268, 0.4006, 0.1802], ["O", 0.8213, 0.1943, 0.2428], ["Zr", 0.8667, 0.9992, 0.8851], ["O", 0.4089, 0.0365, 0.8718], ["Zr", 0.8339, 0.6319, 0.9889], ["O", 0.7193, 0.3817, 0.7646], ["O", 0.5818, 0.8491, 0.7263], ["O", 0.0281, 0.9338, 0.9504], ["O", 0.9874, 0.0002, 0.745], ["O", 0.4013, 0.4264, 0.255], ["Zr", 0.1049, 0.0447, 0.0799], ["Si", 0.073, 0.276, 0.2608], ["Zr", 0.0777, 0.7755, 0.0279], ["Si", 0.6346, 0.3204, 0.0992], ["O", 0.4482, 0.9334, 0.0891], ["Si", 0.6511, 0.3099, 0.6671], ["O", 0.0815, 0.8841, 0.4245], ["O", 0.0913, 0.3408, 0.7952], ["O", 0.2242, 0.7304, 0.911], ["O", 0.4609, 0.5098, 0.8291], ["O", 0.5506, 0.373, 0.5767], ["Si", 0.827, 0.3392, 0.2677], ["O", 0.7181, 0.2207, 0.0395], ["Zr", 0.4012, 0.2232, 0.5947], ["O", 0.9173, 0.1877, 0.8377], ["O", 0.4017, 0.2123, 0.4271]]}, "notes_on_the_results": {"known_limit": "Against 12 measured cases on GaN and SiC, ten of this method's conduction edges were within about 0.8 eV, as often high as low. MgO's was about 3 eV too low, and that of an oxide of Al and Ti 1.5 eV too high. So a change in the barrier for electrons between insulators was no better than predicting none. "}, "run_times": ["r²SCAN and HSE06 on the channel's crystal in our DFT code (4 atoms): 11 s on 16 vCPUs (Intel Xeon).", "melt, quench and vibrations of the glass with PET-MAD, 6 runs (105 atoms): 1,181 to 1,304 s each on 4 vCPUs (Intel Xeon).", "r²SCAN relaxation of the glass in our DFT code, 6 runs (105 atoms): 92 to 478 s each on 16 vCPUs (AMD EPYC, Intel Xeon).", "levels of the glass in our DFT code, once with HSE06 and twice with dielectric-dependent PBE0, 6 runs (105 atoms): 206 to 408 s each on 16 vCPUs (AMD EPYC, Intel Xeon).", "melt and quench of the insulator on the channel with PET-MAD, 10 runs (288 atoms): 1,072 to 1,802 s each on 16 vCPUs (AMD EPYC).", "r²SCAN relaxation of the stack in our DFT code, 10 runs (378 atoms): 328 to 845 s each on 16 vCPUs (AMD EPYC, Intel Xeon)."]}